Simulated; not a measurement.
{"formula": "Pb2YbSbO6", "space_group": "C2/m", "property": "magnetic ordering temperature, exchange couplings and magnons", "method": {"name": "r²SCAN fit to collinear orders' energies, with a classical Monte Carlo", "program": "The DFT code and UppASD 6.0.2", "known_error": "Our tests had too few crystals with such spins to give its error."}, "notes": ["These values belong to the calculated collinear order, which may well not be the real one, and another order would have others.", "The couplings are from the energies of collinear orders, with the relaxed crystal held. 18 runs were made, in cells of up to 40 atoms. The k-meshes have 32 to 75 points.", "The Curie–Weiss temperature is much rougher than an ordering temperature, and can have the wrong sign where couplings compete.", "With the same couplings, quantum spins S would have mean-field and Curie–Weiss temperatures (S + 1)/S times as large as these classical ones.", "The remaining notes are on the crystal's structure and ground state.", "r²SCAN binds trivalent Yb too weakly, by about 0.6 eV for each Yb atom beyond its usual error, and divalent YbCl₂ by 0.4, in our tests against measurement. It also puts Yb's filled 4f levels too high, which narrows the gap of a compound of divalent Yb or closes it.", "Beside the open 4f shell of trivalent Ce, Eu or Yb, the gap in r²SCAN usually opens at the 4f levels, and was 4 to 8 times too narrow in our tests on five oxides.", "With spin–orbit coupling a gap in r²SCAN is usually too narrow, so it needn't be nearer the real one than the gap without.", "r²SCAN can choose the wrong magnetic order, or give one to a crystal that really has none."], "caution": "Some of these results are doubtful; see the notes after them.", "values": {"curie_temperature_K": null}, "structure": {"cell": {"a": 9.981, "b": 5.833, "c": 5.9, "beta": 124.92}, "sites": [["Pb", "4i", 0.2461, 0, 0.7254], ["Yb", "2a", 0, 0, 0], ["Sb", "2d", 0, 0.5, 0.5], ["O", "4i", 0.2645, 0, 0.1955], ["O", "8j", 0.0451, 0.2597, 0.3107]], "relaxed_in": "r²SCAN", "starting_structure": "a guess, made by putting other elements into another crystal's structure, and relaxing or resizing it with learned potentials"}, "ground_state": {"method": "r²SCAN", "program": "dft", "energy_above_hull_meV_per_atom": 19, "magnetic_order": "ferromagnetic", "kind_of_order_is_decided_in_this_method": false}, "notes_on_the_results": {"notes": ["The fit is too poor for any of the figures below to be given as a value. Such a misfit comes from couplings of more than two spins, from orbitals that are filled differently in different orders, or from longer couplings than could be fitted.", "They are fitted to E = −Σ J e·e over pairs of unit vectors, so a positive J favours parallel spins. There are 6 couplings, out to 8.3 Å, which take in those of longer bonds. Of the couplings, 4 are too small to tell from none, and taken as none. The fit misses the energies by 2.0 meV per spin, where those energies span 12 meV per spin. The spins are Yb 1.0 μB, by the orders' net moments. Spin–orbit coupling is left out, and the functional describes the f moments of Yb badly, so what follows may be far from the truth.", "The chief couplings in meV, each with the first atom's number of such neighbours: Yb–Yb +1.72 (4 at 5.78 Å), −1.21 (4 at 5.87 Å).", "All of one atom's couplings add up to: Yb +2.04 meV.", "Cooled in UppASD, the model ends in another collinear order, 4.8 meV per spin below this order. That gain is 82.6% of the cooled state's energy. In that state the Yb–Yb pairs at 5.87 Å that are parallel in this order have a mean cosine of −1.00.", "In a classical Monte Carlo (UppASD) the cooled state orders at 35 K, against 45 K in mean field. That state isn't the collinear order that was calculated. The Curie–Weiss temperature is +7.9 K for these classical spins.", "The remaining notes are on the crystal's structure and ground state.", "Another structure of this formula, one built by analogy with a form of Pb₂TmSbO₆, in space group C2/c, lies 6 meV per atom below the crystal.", "The magnetic order is undecided, since the lowest states are too close to rank with confidence.", "The gap depends on the order: in r²SCAN and on the same k-points, another state, with opposed spins and no net moment, has a gap that is 0.06 eV wider."]}, "run_times": {"this_property": ["r²SCAN single point, 18 runs (spin-polarised): from 15 s (20 atoms, 64 k-points) to 1.8 min (40 atoms, 32 k-points) on 16 vCPUs (Intel Xeon), summing to 9.4 min.", "UppASD, classical Heisenberg Monte Carlo temperature scan with the model's ground state (1 spin and 4 couplings per cell, supercells of some thousands of spins): 24 s on 16 vCPUs (Intel Xeon).", "Together these used 2.6 vCPU-hours."]}}